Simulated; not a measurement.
{"formula": "Mn2FePt8", "space_group": "C2/m", "property": "relaxed structure and formation energy", "method": {"name": "r²SCAN", "program": "our DFT code", "known_error": "On magnetic metals in our tests, it missed measured formation enthalpies by 0.08 eV per atom and volumes by 2% on average. Its competing phases and elements may have used any of our builds. Put on one zero, their energies agreed within 0.13 meV per atom in nine of ten, but about one magnetic run in fifty ended in another state."}, "notes": ["A learned potential took the relaxation's first steps, and DFT finished it. No distortion of lower symmetry was looked for, except any that an order of spins or orbitals brings, so the crystal may be unstable against one.", "The values with spin–orbit coupling rest on a further run, with no atom moved and the spins started along c. All the others leave it out. In our tests on six compounds, our DFT code and VASP differed by 0.01 eV per atom on average in the coupling's effect on the formation energy.", "The hull is built from a list of measured and predicted phases of these elements, in the same method. Most of those were relaxed by a learned potential and then loosely by DFT, which in a few left the potential's cell as it was.", "In our tests the cohesive energies of 22 transition metals missed by 0.4 eV per atom on average, and a compound carries its elements' errors in proportion.", "The states at the Fermi level are averaged over about 0.1 eV.", "A label such as Pt1 counts that element's sites, in the structure's order.", "The formation energy is relative to antiferromagnetic δ-Mn (lower in r²SCAN than its usual form), ferromagnetic bcc Fe and fcc Pt.", "Our list of phases has no other structure of this formula, so none was compared.", "r²SCAN puts the magnetic metals Cr, Fe and Co too low in energy beside many of their compounds, so one that has been made can seem unstable, most of all where that element is among its competing phases. In our tests, the formation energies of CoSb, Co₂P, Zr₂Co, HfCo₂, FeGe, FeSi and Cr₃Si lay about 0.1 to 0.2 eV per atom above measured ones, but those of Pt's alloys with Cr or Fe (CrPt₃, FePt, FePt₃ and Fe₃Pt) lay about as far below.", "r²SCAN can give a metal moments that are too large, or that the real one lacks, and can choose the wrong order."], "caution": "Some of these results are doubtful; see the notes after them.", "values": {"formation_energy_eV_per_atom": -0.39, "energy_above_hull_meV_per_atom": 74, "cohesive_energy_eV_per_atom": 5.53, "band_gap_eV": 0.0, "states_at_fermi_level_per_eV_per_atom": 0.78, "unenhanced_sommerfeld_coefficient_mJ_per_K2_per_mol_of_atoms": 1.84, "density_g_per_cm3": 17.5, "volume_Å3_per_atom": 14.89, "magnetic_order": "ferrimagnetic", "kind_of_order_is_decided_in_this_method": false, "net_moment_μB_per_formula_unit": 4.43, "formation_energy_with_spin_orbit_eV_per_atom": -0.373, "band_gap_with_spin_orbit_eV": 0.0, "states_at_fermi_level_with_spin_orbit_per_eV_per_atom": 0.76, "dimensions_of_bonding": 3, "is_polar": false, "nearest_neighbours_Å": {"Mn–Pt": 2.69, "Fe–Pt": 2.71, "Pt–Pt": 2.72}, "neighbours": {"Mn": "10 Pt at 2.69 to 2.78 Å and 2 Mn at 2.85 Å [cuboctahedron]", "Fe": "12 Pt (2 at 2.71, 2 at 2.73 and 8 at 2.78 Å) [cuboctahedron]", "Pt1": "8 Pt at 2.72 to 2.89 Å, 3 Mn (2 at 2.72 and 1 at 2.74 Å) and 1 Fe at 2.73 Å [cuboctahedron]", "Pt2": "3 Mn (1 at 2.69 and 2 at 2.78 Å), 1 Fe at 2.71 Å and 8 Pt at 2.75 to 2.81 Å [cuboctahedron]", "Pt3": "7 Pt at 2.72 to 2.79 Å, 3 Mn at 2.74 Å and 2 Fe at 2.78 Å [cuboctahedron]", "Pt4": "1 Mn at 2.71 Å, 9 Pt at 2.75 to 2.82 Å and 2 Fe at 2.78 Å [cuboctahedron]"}, "shortest_distances_of_other_pairs_Å": {"Mn–Fe": 3.88, "Fe–Fe": 3.93}, "lowest_mixture_of_other_formulas": [{"formula": "Mn2FePt9", "space_group": "P4/mmm", "share_of_atoms": 0.857, "formation_energy_eV_per_atom": -0.449, "structure_is_from": "Alexandria"}, {"formula": "Mn3Pt5", "space_group": "Cmmm", "share_of_atoms": 0.104, "formation_energy_eV_per_atom": -0.642, "structure_is_by_analogy": true}, {"formula": "FePt", "space_group": "P4/mmm", "share_of_atoms": 0.039, "formation_energy_eV_per_atom": -0.341, "structure_is_from": "the Materials Project"}], "energy_above_that_mixture_meV_per_atom": 74}, "structure": {"cell": {"a": 14.006, "b": 3.929, "c": 6.194, "beta": 106.05}, "sites": [["Mn", "4i", 0.275, 0, 0.3579], ["Fe", "2a", 0, 0, 0], ["Pt", "4i", 0.0947, 0, 0.449], ["Pt", "4i", 0.18, 0, 0.9159], ["Pt", "4i", 0.3614, 0, 0.8121], ["Pt", "4i", 0.4546, 0, 0.2724]], "relaxed_in": "r²SCAN", "before_relaxation": {"source": "a calculated one from the Alexandria database", "space_group": "C2/m", "cell": {"a": 14.075, "b": 3.95, "c": 6.228, "beta": 106.06}, "sites": [["Mn", "4i", 0.2757, 0, 0.3546], ["Fe", "2a", 0, 0, 0], ["Pt", "4i", 0.0964, 0, 0.4502], ["Pt", "4i", 0.1798, 0, 0.9152], ["Pt", "4i", 0.361, 0, 0.8114], ["Pt", "4i", 0.4547, 0, 0.2719]]}}, "notes_on_the_results": {"notes": ["The magnetic order is undecided, since the lowest states are too close to rank with confidence.", "In its magnetic order, a distortion shifts atoms by up to 0.02 Å, which is averaged out in the structure that is given."]}, "run_times": {"relaxation_and_ground_state": ["The learned potential PET-OMat, first guess at the structure, which DFT may not use (11 atoms): 9 s on 4 vCPUs (AMD EPYC).", "Our DFT code, r²SCAN single point (11 atoms, 72 k-points, spin-polarised): 35 s on 4 vCPUs (Intel Xeon).", "Our DFT code, r²SCAN single point, 21 runs (spin-polarised): from 11 s (11 atoms, 336 k-points, light settings) to 73 s (22 atoms, 168 k-points, light settings) on 16 vCPUs, summing to 12 min.", "Our DFT code, r²SCAN relaxation, 3 runs (spin-polarised): from 34 s (22 atoms, 120 k-points, 5 steps) to 47 s (11 atoms, 240 k-points, 4 steps) on 16 vCPUs (Intel Xeon), summing to 2.1 min.", "Our DFT code, r²SCAN single point with band energies (11 atoms, 600 k-points, bands at 404 k-points, spin-polarised): 69 s on 16 vCPUs (AMD EPYC).", "Our DFT code, r²SCAN single point with density of states (11 atoms, 135 k-points, 1,080-point k-mesh for the density of states, spin-polarised): 64 s on 16 vCPUs (Intel Xeon).", "Our DFT code, r²SCAN+SOC single point with density of states (11 atoms, 135 k-points, 1,080-point k-mesh for the density of states): 4.2 min on 16 vCPUs (Intel Xeon).", "Together these used 5.4 vCPU-hours."]}}